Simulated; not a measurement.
{"formula": "Hg2TlBr", "space_group": "Cmcm", "property": "plasma frequency and Fermi velocity", "method": {"name": "r²SCAN+rVV10", "program": "The DFT code and BoltzTraP2 26.3.1", "known_error": "In our tests on 28 metals, its plasma frequencies missed the measured ones by 13% in the median and were mostly too high, most of all in the magnets Fe and FeSn, at 1.7 and 2.6 times the measured."}, "notes": ["BoltzTraP2 interpolated the bands from 2683 irreducible k-points. The sums over the Fermi surface are at 300 K, without spin–orbit coupling. The plasma frequency is Drude's, unscreened. All electrons are taken to have one mean free path λ, which isn't calculated. Correlations that make electrons heavier are left out."], "caution": "The crystal's structure or ground state is in some doubt; see the notes after the results.", "values": {"plasma_frequency_eV": 2.0, "rms_fermi_velocity_1e5_m_per_s": 6.76, "resistivity_times_mean_free_path_1e-16_ohm_m2": 88.8, "lowest_plasma_frequency_eV": 0.92, "highest_plasma_frequency_eV": 2.37, "resistivity_times_mean_free_path_along_best_axis_1e-16_ohm_m2": 65.3, "resistivity_times_mean_free_path_along_worst_axis_1e-16_ohm_m2": 271}, "structure": {"cell": {"a": 4.523, "b": 22.843, "c": 4.605}, "sites": [["Hg", "4c", 0, 0.0552, 0.25], ["Hg", "4c", 0, 0.444, 0.25], ["Tl", "4c", 0, 0.672, 0.25], ["Br", "4c", 0, 0.8083, 0.25]], "relaxed_in": "r²SCAN+rVV10", "starting_structure": "a calculated one from the Alexandria database"}, "ground_state": {"method": "r²SCAN+rVV10", "program": "dft", "energy_above_hull_meV_per_atom": 43, "magnetic_order": "none"}, "notes_on_the_results": {"notes": ["The plasma frequency is 2.37 eV along c, 2.34 along a and 0.92 along b, with a root mean square of 2.00. On their own k-mesh, these sums have 0.099 states per eV and atom at the Fermi level.", "The resistivity times λ is 65.3 × 10⁻¹⁶ Ω m² along c, 67.7 along a and 271 along b, with a harmonic mean of 88.8.", "The remaining notes are on the crystal's structure and ground state.", "The crystal's strongest bonds, judged by their lengths, formed layers before its relaxation, and now form a three-dimensional network."]}, "run_times": {"this_property": ["r²SCAN+rVV10 single point with band energies, 10 runs (8 atoms, 243 k-points): from 8 s (bands at 68 k-points) to 24 s (bands at 320 k-points) on 16 vCPUs, summing to 2.4 min.", "BoltzTraP2, band interpolation and Boltzmann transport, 5 runs (8 atoms): from 3 s (4 bands, 68 irreducible k-points) to 35 s (6 bands, 2,683 irreducible k-points) on 4 vCPUs (Intel Xeon), summing to 51 s.", "Together these used 41 vCPU-minutes."]}}